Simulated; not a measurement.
{"formula": "Bi2ScInO6", "space_group": "R3", "property": "spontaneous polarisation and its reversal", "method": {"name": "r²SCAN, by the Berry phase along a path from a relaxed non-polar structure, at 0 K", "program": "The DFT code, with our own scripts for that structure, the path, the branch and the barrier", "known_error": "In our tests on 22 ferroelectric phases, the polarisation at 0 K was typically 28% from the one measured at finite temperature and usually too high, by half or more in all five with barriers under 5 meV per atom. At worst it was 6.6 times the measured one in SrBi₂Ta₂O₉ and 3.5 times in Sn₂P₂S₆, or 1.9 and 2.3 times other published values, which we took up only after seeing those misses. No measurement tests the barrier or the field."}, "notes": ["The polarisation is the change from the reference, a non-polar structure halfway to the reversed crystal, on the one branch that the Berry phase follows over 7 points of a path from there to the crystal, which are interpolated and not relaxed. It is the charge that this route carries, and one that moves other atoms, or turns whole molecules, can give another size or the opposite sign.", "The reference was relaxed with its symmetry held, and is given with its own axes, origin and order of sites.", "The shifts of the crystal's sites run from the reference to the crystal, and are measured from the mean of the O atoms.", "The ideal field comes from the path's steepest slope of the energy against the polarisation, with the whole crystal turning over at once. Real crystals switch at far lower fields, by moving the walls between domains, if they don't break down first.", "Of three far references that were found, DFT was given only the two that a learned potential, PET-OMat, chose after relaxing each itself. No value here is the potential's.", "References were sought only in the crystal's primitive cell. An antipolar order that needs a larger cell wasn't tried, and could lie far lower, even below the crystal.", "Where a cation has a lone pair, as Pb, Bi and Sn can, r²SCAN can greatly overstate the polar distortion, as it did in PbTiO₃ and Sn₂P₂S₆.", "The values leave out spin–orbit coupling.", "The remaining notes are on the crystal's structure and ground state.", "With spin–orbit coupling a gap in r²SCAN is usually too narrow, so it needn't be nearer the real one than the gap without."], "caution": "Some of these results are doubtful; see the notes after them.", "values": {"spontaneous_polarisation_μC_per_cm2": 107, "switching_barrier_upper_bound_meV_per_atom": 155, "polar_well_depth_upper_bound_meV_per_atom": 27.9, "ideal_switching_field_upper_bound_MV_per_cm": 56.0, "its_components_along_the_axes_μC_per_cm2": {"c": 107}, "quanta_between_branches_μC_per_cm2": {"c": 165}, "shifts_along_the_polarisation_Å": {"Bi1": 0.3, "Bi2": 1.35, "Sc": 0.32, "In": 0.33, "O1": -0.2, "O2": 0.2}, "reference_band_gap_eV": 3.17, "reference_energy_above_the_crystal_meV_per_atom": 27.9, "reference_structure": {"space_group": "R-3", "cell": {"a": 5.862, "c": 14.345}, "sites": [["Bi", "6c", 0, 0, 0.2139], ["Sc", "3a", 0, 0, 0], ["In", "3b", 0, 0, 0.5], ["O", "18f", 0.035, 0.4296, 0.763]]}}, "structure": {"cell": {"a": 5.806, "c": 14.532}, "sites": [["Bi", "3a", 0, 0, 0], ["Bi", "3a", 0, 0, 0.4999], ["Sc", "3a", 0, 0, 0.2148], ["In", "3a", 0, 0, 0.7156], ["O", "9b", 0.0962, 0.3575, 0.2755], ["O", "9b", 0.0968, 0.7286, 0.777]], "relaxed_in": "r²SCAN", "starting_structure": "a calculated one from the Alexandria database"}, "ground_state": {"method": "r²SCAN", "program": "dft", "energy_above_hull_meV_per_atom": 31, "magnetic_order": "none"}, "notes_on_the_results": {"notes": ["The path has a hump, 44% of the way from the crystal to the reference. It may be far smaller or absent on a better path, and another route could be easier. Without the hump, the barrier would be the reference's own height.", "The path has a gap at every point that was calculated.", "Another reference, in space group R32, lies 307 meV per atom above the crystal. Its unrelaxed path's barrier is 307 meV per atom. By that route the polarisation would be 57.6 μC/cm² along −c, since other atoms end in other places, and so more or less charge is carried across the crystal.", "Another reference, in space group R-3m, lies 114 meV per atom above the crystal. Its unrelaxed path's barrier is 317 meV per atom. It gives the same polarisation.", "The search went on to far references, which take a large shear, or a shift of over 1.2 Å for some atom or 0.56 Å as a root mean square. Their paths' values are printed only for comparison, since a real crystal may well not switch by so long a route.", "A far one, in space group C2/m, lies 325 meV per atom above the crystal. Its unrelaxed path's barrier is 439 meV per atom, and it carries 57.6 μC/cm².", "A far one, in space group C2/m, lies 325 meV per atom above the crystal. Its unrelaxed path's barrier is 678 meV per atom, and it carries 57.6 μC/cm².", "The remaining notes are on the crystal's structure and ground state.", "Without spin–orbit coupling, a wide gap in r²SCAN of an oxide of Bi is typically within about 10% of the measured edge of absorption."]}, "run_times": {"this_property": ["r²SCAN relaxation, 4 runs (10 atoms): from 8 s (5×5×5 k-mesh, 2 steps) to 27 s (4×4×4 k-mesh, 11 steps) on 4 vCPUs (Intel Xeon), summing to 77 s.", "r²SCAN relaxation, 6 runs (10 atoms): from 8 s (64 k-points, 4 steps) to 18 s (4×4×4 k-mesh, 12 steps) on 16 vCPUs (AMD EPYC), summing to 76 s.", "r²SCAN single point, 3 runs (10 atoms): from 8 s to 11 s (both of those: 320 k-points) on 4 vCPUs (Intel Xeon), summing to 29 s.", "r²SCAN single point with band energies, 10 runs (10 atoms): from 6 s (4×4×4 k-mesh, bands at 19 k-points) to 20 s (162 k-points, bands at 101 k-points) on 4 vCPUs, summing to 1.7 min.", "r²SCAN single point with band energies, 2 runs (10 atoms, 64 k-points, bands at 247 k-points): 10 to 11 s each on 16 vCPUs (AMD EPYC).", "r²SCAN single point with Berry-phase polarisation, 36 runs (10 atoms): from 7 s (5×5×5 k-mesh) to 35 s (6×6×6 k-mesh) on 4 vCPUs, summing to 12 min.", "r²SCAN single point with Berry-phase polarisation, 9 runs (10 atoms, 6×6×6 k-mesh): 8 to 10 s each on 16 vCPUs (AMD EPYC), summing to 82 s.", "The learned potential PET-OMat, screening of polarisation-switching paths (10 atoms, 3 paths): 21 s on 4 vCPUs (AMD EPYC).", "Together these used 1.8 vCPU-hours."]}}